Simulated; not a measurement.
{"formula": "Sc2Mo3O12", "space_group": "Pbcn", "property": "effective masses", "method": {"name": "r²SCAN without spin–orbit coupling or phonons, as the bare bands' conductivity masses, averaged over each edge's carriers at 300 K", "program": "The DFT code and BoltzTraP2 26.3.1", "known_error": "We have no test on bands as narrow as its holes', whose masses depend strongly on the functional, and whose real carriers often hop as small polarons, while in our tests the electrons' masses of 12 semiconductors were 8% off HSE06's."}, "notes": ["A carrier's mass is the harmonic mean over directions.", "The distance to the next band is the least at one k-point, among the states within 0.1 eV of the edge.", "Coordinates of k are in the reciprocal axes of the conventional cell.", "The remaining notes are on the crystal's structure and ground state.", "In a wide-gap oxide of Ti, V, Nb, Ta, Mo or W, the gap in r²SCAN is typically 0 to 15% below the measured edge of absorption, by our tests."], "values": {"electron_mass_mₑ": 1.6, "electron_masses_by_direction_mₑ": {"along b": 1.1, "along c": 1.1, "along a": 20}, "electron_density_of_states_mass_mₑ": 3.0, "effective_density_of_conduction_states_at_300_K_per_cm3": 1.3e+20, "conduction_bottom_at": "zone-boundary point k = (0, 0.5, 0)", "distance_to_the_next_conduction_band_eV": 0.0, "hole_mass_mₑ": 7.2, "hole_masses_by_direction_mₑ": {"along b": 5.6, "along c": 6.1, "along a": 14}, "hole_density_of_states_mass_mₑ": 6.6, "effective_density_of_valence_states_at_300_K_per_cm3": 4.3e+20, "valence_top_at": "Γ", "distance_to_the_next_valence_band_eV": 0.0}, "structure": {"cell": {"a": 13.296, "b": 9.591, "c": 9.686}, "sites": [["Sc", "8d", 0.119, 0.2492, 0.0349], ["Mo", "4c", 0, 0.9753, 0.25], ["Mo", "8d", 0.1447, 0.3968, 0.3804], ["O", "8d", 0.0275, 0.3231, 0.4225], ["O", "8d", 0.0592, 0.13, 0.8749], ["O", "8d", 0.0909, 0.0824, 0.1706], ["O", "8d", 0.1402, 0.4216, 0.9074], ["O", "8d", 0.1709, 0.3638, 0.2049], ["O", "8d", 0.2386, 0.3226, 0.4859]], "relaxed_in": "r²SCAN", "starting_structure": "a calculated one from the Materials Project"}, "ground_state": {"method": "r²SCAN", "program": "dft", "energy_above_hull_meV_per_atom": 0, "magnetic_order": "none"}, "notes_on_the_results": {"notes": ["Two bands meet at the conduction bottom."]}, "run_times": {"this_property": ["r²SCAN single point with band energies, 7 runs (68 atoms, 8 k-points): from 28 s (bands at 16 k-points) to 3.0 min (bands at 160 k-points) on 16 vCPUs (AMD EPYC), summing to 15 min.", "BoltzTraP2, band interpolation and Boltzmann transport (68 atoms, 40 bands, 229 irreducible k-points): 6 s on 4 vCPUs (AMD EPYC).", "Together these used 4.0 vCPU-hours."]}}